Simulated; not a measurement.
{"material": "amorphous Hf₇₆Ti₁₃Al₁₁ oxide", "family": "optical oxide films and glasses", "design": {"base": "Hf", "second": "Al", "second_percent": 11, "third": "Ti", "third_percent": 13, "fourth": null, "fourth_percent": 0}, "nominal_atomic_percent": {"Al": 3.74, "Hf": 25.81, "O": 66.04, "Ti": 4.41}, "method": "One cell of this glass, which learned potentials quenched from the melt and DFT then relaxed. One cell's values scatter about the glass's. Springs kept the hot anions from pairing. So fast a quench leaves more disorder than a real glass has, and the composition may really crystallise or unmix. VASP then calculated the cells in r²SCAN+rVV10 at one k-point, without spin. A cell counts as relaxed if no force is over 0.15 eV/Å. A learned potential proposes how the ions follow a strain or a field, and directions in which it slides are pinned. That can leave one cell's modulus a fifth too high. The moduli are Voigt's averages, an upper bound. Neighbours are counted within 1.32 times the cation's usual distance to its three nearest anions, and their means are over the cations. The mean bond length averages each kind of bond's median. The formation energy is from the elements' crystals and molecules, whose runs had their own cutoff and k-meshes, with no correction. The electrons' responses are plain r²SCAN's. The spectrum is of independent electrons on a finer mesh, with the empty bands raised by HSE06's shift. Tauc's line is fitted where α is 30,000 to 200,000 per cm, and no gap is given where it ends well below the cells' lowest transitions. The index is at 633 nm, from ε∞ in a finite field, with that spectrum's dispersion.", "check_against_measurements": {"summary": "Against measurements on dense films and bulk glasses of oxides and oxynitrides, this method's mean error, and its root-mean-square error in a change, were: density 1% low and 5% (45 cases); Young's modulus 18% low and 21% (29 cases); index 1% high and 3% (34 cases); dielectric constant κ 3% low and 37% (76 cases); Tauc gap 13% low and 23% (31 cases, and 1 with no value). Over amorphous materials of all sorts, they were 1% high and 2% for 50 bond lengths, and 1% high and 13% for 53 coordination numbers. No formation energy or thermal conductivity was compared.", "properties": {"density": {"bar": "met", "least_change_taken_as_resolved": "12%"}, "Young's modulus": {"bar": "missed, with an error in a change of 21% (23% among films), against a bar of 11% and 64% for predicting no change", "least_change_taken_as_resolved": "26%"}, "refractive index": {"bar": "missed, with an error in a change of 4.1% among films, against a bar of 3.5% and 19% for predicting no change", "least_change_taken_as_resolved": "7%"}, "dielectric constant κ": {"bar": "missed, with an error in a change of 37% (45% among films), against a bar of 15% and 90% for predicting no change", "least_change_taken_as_resolved": "57%"}, "Tauc gap": {"bar": "missed, with an error in a change of 23%, against a bar of 9% and 39% for predicting no change", "least_change_taken_as_resolved": "26%"}, "mean bond length": {"bar": "missed, with an error in a change of 2.7% among films, against a bar of 2% and 22% for predicting no change", "least_change_taken_as_resolved": "4%"}, "mean coordination number": {"bar": "missed, with an error in a change of 13% (15% among films), against a bar of 10% and 69% for predicting no change", "least_change_taken_as_resolved": "17%"}}}, "atoms_in_the_cell": {"Al": 4, "Hf": 26, "O": 66, "Ti": 4}, "density_g_per_cm3": 7.994, "youngs_modulus_gpa": 147.427, "mean_coordination": 5.941, "mean_bond_length_angstrom": 2.046, "formation_energy_ev_per_atom": -3.619, "static_dielectric_constant": 16.261, "refractive_index": 2.049, "tauc_gap_ev": 4.822, "bulk_modulus_gpa": 126.853, "shear_modulus_gpa": 56.429, "electronic_dielectric_constant": 4.074, "hse06_gap_between_levels_at_gamma_ev": 4.949, "failures": [], "structure_from_the_learned_potential": {"cubic_cell_side_angstrom": 10.796, "positions_angstrom": {"Al": [[10.138, 5.798, 0.034], [3.448, 7.04, 6.394], [8.092, 7.383, 8.983], [5.996, 6.682, 4.285]], "Hf": [[5.754, 5.798, 7.662], [0.119, 8.296, 9.357], [5.387, 10.386, 2.634], [1.708, 5.643, 1.867], [8.494, 3.869, 8.989], [0.548, 5.439, 7.326], [2.955, 6.328, 9.664], [5.328, 1.852, 10.772], [5.147, 9.484, 9.747], [7.735, 3.877, 5.402], [10.175, 0.555, 8.432], [8.061, 1.36, 2.998], [10.456, 2.445, 0.304], [2.33, 2.32, 2.11], [10.144, 9.662, 3.392], [7.821, 10.179, 0.224], [10.493, 2.262, 5.089], [4.973, 9.9, 6.037], [1.754, 10.371, 6.473], [8.672, 7.846, 6.005], [9.841, 5.863, 3.785], [2.245, 4.187, 4.825], [2.599, 8.91, 3.661], [5.038, 3.611, 3.061], [4.696, 2.272, 6.71], [4.721, 7.315, 1.623]], "O": [[5.989, 0.866, 6.356], [8.433, 0.319, 7.559], [5.064, 6.58, 5.778], [5.541, 8.161, 3.406], [1.087, 6.399, 10.749], [8.992, 1.686, 1.255], [7.104, 8.705, 9.627], [3.455, 5.777, 0.794], [9.661, 10.107, 9.975], [3.318, 0.791, 6.435], [2.36, 5.743, 6.115], [3.596, 9.386, 1.928], [9.355, 2.113, 9.384], [0.806, 3.704, 6.18], [9.361, 4.189, 0.113], [1.082, 9.36, 2.318], [9.422, 8.139, 7.876], [9.413, 7.816, 3.93], [4.053, 10.284, 4.229], [4.069, 6.91, 8.0], [2.998, 4.158, 2.844], [4.081, 3.314, 5.082], [1.232, 0.959, 1.129], [10.116, 6.295, 5.937], [1.387, 7.094, 8.269], [1.035, 9.708, 4.769], [8.835, 3.71, 7.014], [8.405, 1.798, 5.231], [5.272, 5.565, 3.166], [9.432, 3.896, 4.208], [3.906, 0.123, 10.7], [6.705, 3.171, 9.786], [6.067, 3.995, 6.746], [6.415, 0.384, 9.857], [2.114, 4.529, 8.793], [7.312, 6.973, 7.33], [9.349, 7.307, 10.31], [6.546, 0.94, 1.501], [8.672, 10.016, 2.069], [7.307, 5.633, 9.282], [4.123, 7.897, 10.464], [1.427, 2.404, 3.988], [2.853, 7.087, 2.916], [3.308, 2.746, 0.22], [4.213, 1.623, 2.467], [6.822, 2.997, 3.733], [4.16, 2.318, 8.621], [3.08, 8.646, 5.836], [10.029, 0.909, 3.604], [1.035, 1.843, 9.387], [7.631, 5.971, 4.743], [4.517, 9.631, 7.911], [9.233, 9.772, 5.393], [10.324, 5.998, 1.855], [6.04, 9.226, 1.055], [6.842, 0.046, 3.956], [10.091, 5.265, 8.851], [6.838, 9.139, 5.995], [0.295, 1.015, 6.556], [0.988, 5.435, 3.825], [6.282, 6.327, 0.863], [0.793, 9.835, 8.091], [5.621, 3.586, 1.159], [1.01, 3.691, 1.238], [4.744, 5.093, 9.402], [1.625, 9.105, 10.429]], "Ti": [[7.826, 0.06, 5.924], [2.263, 10.185, 0.791], [2.555, 2.855, 9.389], [6.057, 4.889, 10.642]]}}, "structure_relaxed_by_dft": {"cubic_cell_side_angstrom": 10.759, "positions_angstrom": {"Al": [[10.083, 5.749, 0.023], [3.435, 7.018, 6.386], [8.068, 7.376, 8.946], [5.97, 6.665, 4.268]], "Hf": [[5.744, 5.779, 7.646], [0.123, 8.25, 9.36], [5.344, 10.378, 2.603], [1.679, 5.616, 1.852], [8.471, 3.849, 8.933], [0.54, 5.418, 7.3], [2.949, 6.318, 9.633], [5.3, 1.873, 10.701], [5.164, 9.457, 9.712], [7.702, 3.867, 5.376], [10.153, 0.52, 8.391], [8.013, 1.349, 2.974], [10.404, 2.387, 0.284], [2.29, 2.318, 2.112], [10.115, 9.651, 3.392], [7.823, 10.205, 0.25], [10.449, 2.272, 5.101], [4.965, 9.861, 5.994], [1.765, 10.321, 6.464], [8.661, 7.84, 5.989], [9.79, 5.849, 3.764], [2.237, 4.185, 4.807], [2.584, 8.868, 3.653], [5.009, 3.592, 3.049], [4.681, 2.265, 6.695], [4.697, 7.289, 1.622]], "O": [[5.965, 0.87, 6.324], [8.384, 0.296, 7.563], [5.045, 6.544, 5.765], [5.504, 8.146, 3.41], [1.064, 6.381, 10.705], [8.907, 1.529, 1.139], [7.093, 8.707, 9.575], [3.432, 5.76, 0.795], [9.668, 10.061, 9.968], [3.3, 0.82, 6.413], [2.346, 5.726, 6.104], [3.587, 9.327, 1.918], [9.347, 2.105, 9.304], [0.831, 3.675, 6.186], [9.3, 4.132, 0.116], [1.078, 9.326, 2.299], [9.411, 8.122, 7.857], [9.407, 7.804, 3.93], [4.018, 10.259, 4.21], [4.063, 6.895, 7.983], [2.978, 4.147, 2.826], [4.089, 3.335, 5.072], [1.207, 0.946, 1.128], [10.086, 6.271, 5.913], [1.388, 7.062, 8.235], [1.029, 9.688, 4.753], [8.875, 3.7, 6.955], [8.364, 1.794, 5.22], [5.252, 5.549, 3.144], [9.403, 3.88, 4.191], [3.902, 0.133, 10.687], [6.693, 3.169, 9.743], [6.083, 3.966, 6.752], [6.401, 0.408, 9.824], [2.116, 4.509, 8.771], [7.301, 6.952, 7.292], [9.3, 7.271, 10.285], [6.491, 0.978, 1.504], [8.6, 9.968, 2.113], [7.293, 5.626, 9.238], [4.143, 7.862, 10.429], [1.406, 2.406, 3.983], [2.835, 7.043, 2.923], [3.275, 2.744, 0.229], [4.168, 1.63, 2.488], [6.804, 3.004, 3.708], [4.176, 2.303, 8.623], [3.07, 8.62, 5.818], [9.986, 0.939, 3.567], [1.03, 1.801, 9.369], [7.602, 5.947, 4.712], [4.501, 9.605, 7.871], [9.21, 9.769, 5.371], [10.262, 5.959, 1.835], [6.023, 9.227, 1.044], [6.798, 0.062, 3.94], [10.066, 5.242, 8.853], [6.829, 9.105, 5.969], [0.301, 0.999, 6.547], [0.971, 5.418, 3.809], [6.288, 6.325, 0.868], [0.813, 9.775, 8.077], [5.583, 3.586, 1.141], [0.974, 3.67, 1.226], [4.74, 5.078, 9.383], [1.68, 9.043, 10.381]], "Ti": [[7.798, 0.076, 5.92], [2.268, 10.147, 0.784], [2.544, 2.833, 9.359], [6.061, 4.889, 10.619]]}}, "run_times": ["melt and quench on the learned potential PET-MAD-S 1.6 (with VASP's single points, to correct its pressure), 6 runs (98 to 103 atoms): 4,903 to 10,305 s each on 4 vCPUs (AMD EPYC).", "r²SCAN+rVV10 relaxation in VASP, 6 runs (98 to 103 atoms): 448 to 1,556 s each on 16 vCPUs (AMD EPYC, Intel Xeon).", "r²SCAN response to a field in VASP, 4 runs (100 to 103 atoms): 816 to 2,543 s each on 16 vCPUs (AMD EPYC, Intel Xeon).", "r²SCAN+rVV10 force constants in VASP, 4 runs (100 to 103 atoms): 657 to 1,148 s each on 16 vCPUs (AMD EPYC, Intel Xeon).", "r²SCAN+rVV10 elastic constants in VASP, 6 runs (98 to 103 atoms): 1,079 to 3,496 s each on 16 vCPUs (AMD EPYC, Intel Xeon).", "HSE06 levels in VASP, 4 runs (100 to 103 atoms): 155 to 318 s each on 16 vCPUs (AMD EPYC, Intel Xeon).", "r²SCAN optical spectrum in VASP, 4 runs (100 to 103 atoms): 604 to 1,059 s each on 16 vCPUs (AMD EPYC)."]}